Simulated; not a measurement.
{"formula": "K2S3O6", "space_group": "Pnma", "property": "electronic permittivity and Born charges", "method": {"name": "HSE06 perturbation theory, with the ions held, on the structure from r²SCAN", "program": "dft", "known_error": "In our tests of HSE06 on 19 crystals without moments, the electronic permittivity was typically 2% from the measured one, and at worst 35% too low."}, "notes": ["The indices and the reflectance, at normal incidence, hold well below the gap and above the vibrations, and the polarisability is by Clausius and Mossotti's relation. A single permittivity is a mean over directions, and the single index and the reflectance follow from the mean electronic permittivity. The principal indices are listed lowest first, and the birefringence is their spread.", "Tensors have x along a and y in the plane of a and b, and a Born tensor is that of the atom at its site's listed position, with a row for each direction of the field. An element's sites are numbered in the structure's order.", "The structure's stability wasn't tested in HSE06.", "The remaining notes are on the crystal's structure and ground state.", "The gap in r²SCAN is typically 20 to 30% too narrow, by our tests."], "caution": "The crystal's structure or ground state is in some doubt; see the notes after the results.", "values": {"electronic_permittivity": 2.37, "refractive_index": 1.54, "principal_refractive_indices": [1.482, 1.552, 1.585], "birefringence": 0.104, "reflectance_below_the_gap": 0.045, "electronic_polarisability_Å3_per_formula_unit": 14.4, "electronic_permittivity_tensor": [[2.51, 0, 0], [0, 2.2, 0], [0, 0, 2.41]], "born_charges_e": [{"site": "K1", "mean": 1.25, "tensor": [[1.37, 0, 0.01], [0, 1.15, 0], [-0.1, 0, 1.24]]}, {"site": "K2", "mean": 1.29, "tensor": [[1.14, 0, 0.21], [0, 1.38, 0], [0.15, 0, 1.34]]}, {"site": "S1", "mean": 2.9, "tensor": [[2.69, 0, 0.55], [0, 2.56, 0], [0, 0, 3.46]]}, {"site": "S2", "mean": -0.53, "tensor": [[-0.83, 0, -0.29], [0, -0.11, 0], [-0.31, 0, -0.65]]}, {"site": "S3", "mean": 2.9, "tensor": [[3.75, 0, -0.33], [0, 2.59, 0], [0.39, 0, 2.35]]}, {"site": "O1", "mean": -1.33, "tensor": [[-1.24, 0, -0.35], [0, -0.91, 0], [-0.44, 0, -1.85]]}, {"site": "O2", "mean": -1.34, "tensor": [[-2.15, 0, 0.16], [0, -0.82, 0], [0.16, 0, -1.04]]}, {"site": "O3", "mean": -1.26, "tensor": [[-0.91, 0.12, 0.01], [0.23, -1.42, -0.4], [0.24, -0.57, -1.46]]}, {"site": "O4", "mean": -1.31, "tensor": [[-1.45, -0.58, -0.38], [-0.39, -1.51, -0.32], [-0.08, -0.23, -0.97]]}]}, "measured": ["Measured: refractive index 1.4934 (K5_1 type, at 589 nm, least principal value).", "Measured: refractive index 1.5641 (K5_1 type, at 589 nm, middle principal value).", "Measured: refractive index 1.602 (K5_1 type, at 589 nm, greatest principal value)."], "structure": {"cell": {"a": 9.819, "b": 5.726, "c": 13.688}, "sites": [["K", "4c", 0.1322, 0.25, 0.0906], ["K", "4c", 0.1766, 0.25, 0.7607], ["S", "4c", 0.0313, 0.25, 0.3216], ["S", "4c", 0.0929, 0.25, 0.4699], ["S", "4c", 0.3053, 0.25, 0.4697], ["O", "4c", 0.3255, 0.25, 0.5757], ["O", "4c", 0.3838, 0.25, 0.1651], ["O", "8d", 0.0828, 0.0375, 0.2761], ["O", "8d", 0.1445, 0.5381, 0.9227]], "relaxed_in": "r²SCAN", "starting_structure": "a measured one from the Crystallography Open Database"}, "ground_state": {"method": "r²SCAN", "program": "dft", "energy_above_hull_meV_per_atom": 41, "magnetic_order": "none"}, "notes_on_the_results": {"notes": ["The remaining notes are on the crystal's structure and ground state.", "The crystal's relaxation moved far from the starting structure."]}, "run_times": {"this_property": ["HSE06 single point (44 atoms, 4 k-points): 35 s on 16 vCPUs (Intel Xeon).", "HSE06 DFPT permittivity and Born charges with their ground state (44 atoms, 4 k-points, further k-points of its own for the field's response): 1.9 min on 32 vCPUs (Intel Xeon).", "Together these used 69 vCPU-minutes."]}}